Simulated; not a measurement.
{"material": "AlN with Si on 6.25% of the cation sites and compensating vacancies on 2.08% of the cation sites, as a (0001) film at +3% biaxial strain", "series": ["AlN with 3 X on cation sites and 1 cation vacancy, in a cell of 48 formula units, as a film at +3% strain: the element X changes", "AlN with 3 Si on cation sites and 1 cation vacancy, in a cell of 48 formula units, as a film: the strain changes"], "method": "Plane-wave PAW DFT in our DFT code, with static nuclei, in a neutral periodic cell of 48 formula units, Al44Si3N48. Structures were searched with the learned potential PET-MAD, which also proposed the steps, and relaxed on r²SCAN+rVV10's forces at the k-point (¼, ¼, ¼). Values in r²SCAN, PBEsol and LDA are each relaxed again in that functional, on its own lattice, and HSE06's are single points on the r²SCAN+rVV10 structures. Energies, gaps and charges are taken on four k-points that include Γ, after a search for lower electronic states, which also tries spin in the main method, and in the others if the gap is narrow. A gap is between the last filled and the first empty level there, a defect's included. The smooth cutoff is centred at 570 eV, or 510 eV in HSE06. The film is a bulk cell with no surfaces, whose plane is held at this strain from the same composition's stress-free wurtzite phase (positive is tensile). Its height is free. The cations are in one fixed quasi-random arrangement. Coordinations are Hoppe's effective ones, with their weighted bond lengths. The dopants' and vacancies' sites aren't searched again in the reversed state, so it can differ in energy. Uniform reversal is a climbing elastic band on which the columns of atoms along c are held in step. The atoms are otherwise free. A barrier is its top over the starting state. That top wasn't tested for a second unstable direction, so a lower way may lie beside it. The polarisation is half the charge that a reversal moves along c, by Berry phases. Those phases, and the images' and the reversed state's energies, are at (¼, ¼, ¼). The steepest slope is the field along c at which the band's own path would run downhill throughout. Nothing is relaxed in a field, so it only estimates the intrinsic coercive field. Real films switch by nuclei and moving walls, at lower fields. The free path holds no atoms, and its barrier depends on the cell's size. It was searched with PET-MAD, on which its way between the saddles rests. The other methods have only the saddle that is highest in the main one.", "known_errors": ["The checks against measurements give mean differences, for r²SCAN+rVV10 unless another method is named. Our marks were set beforehand. A value's is in brackets, and changes between compositions or stresses have to be within 50% of their size, with 80% going the right way.", "The polarisation, against the remanent one of AlScN, AlBN, AlYN, AlGdN, GaScN and ZnMgO films: 7% off on 15 values (mark 10%); the changes are 37% off; 6 of 6 go the right way. This met our marks.", "The steepest slope of a uniform reversal's energy against its polarisation, in stress-free cells, against alloy films' coercive fields: 4.0 times as large on 9 values (mark 50%). This missed our marks. In clamped AlScN it's 6 times. Films switch by nuclei and moving walls.", "That slope's relative changes, against those of coercive fields: the changes are 39% off; 12 of 14 go the right way. This met our marks.", "Barriers have no measured values. Other dopants weren't checked, nor the effects of vacancies.", "VASP's r²SCAN+rVV10 differs by 1% on 6 barriers (of 228 meV per formula unit on average).", "In undoped crystals, on 24 barriers (of 409 meV per formula unit on average), the differences from the RPA are 3% for r²SCAN+rVV10, 4% for r²SCAN, 8% for PBEsol, 4% for LDA and 2% for HSE06.", "The free path is searched twice, the second time harder, and the lower sound one is kept. ", "Our DFT code warns that the Berry phases' mesh is coarse, but 2×2×4 k-points changed 7 polarisations by 0.2% at most.", "Another quasi-random arrangement of the dopants changed 12 uniform barriers by 4% on average, and 19 meV per formula unit at most."], "starting_state": {"r²SCAN+rVV10": {"a_A": 3.188, "c_A": 4.875, "c_over_a": 1.529, "mean_u": 0.3901, "least_and_most_buckling_of_a_column_A": [0.29, 0.65], "volume_per_cation_site_A3": 21.45, "by_element": {"Al": {"coordination": 4.0, "bond_A": 1.913, "bader_charge_e": 2.5}, "Si": {"coordination": 3.9, "bond_A": 1.786, "bader_charge_e": 3.13}, "N": {"coordination": 3.9, "bond_A": 1.902, "bader_charge_e": -2.48}}, "mean_stress_in_the_plane_GPa": 12.5}, "gap_eV": {"r²SCAN+rVV10": 3.08, "HSE06": 3.83}}, "uniform_reversal": {"by the layered hexagonal structure": {"motion": "Each buckled layer flattens, and buckles the other way.", "barrier_meV_per_formula_unit": {"r²SCAN+rVV10": 206.4, "r²SCAN": 215.3, "PBEsol": 176.2, "LDA": 174.6, "HSE06": 205.9}, "polarisation_uC_per_cm2": {"r²SCAN+rVV10": 122.7, "r²SCAN": 122.8, "PBEsol": 120.8, "LDA": 122.5}, "steepest_slope_as_a_field_there_and_back_MV_per_cm": {"r²SCAN+rVV10": [23.5, 23.5], "r²SCAN": [24.2, 24.3], "PBEsol": [19.9, 20.0], "LDA": [20.2, 20.3]}, "reversed_state's_energy_meV_per_formula_unit": {"r²SCAN+rVV10": -0.3, "r²SCAN": -0.3, "PBEsol": -0.3, "LDA": -0.3}, "r²SCAN+rVV10": {"anions'_mean_travel_against_the_cations_A": 1.077, "effective_charge_of_an_anion_over_that_travel_e": -3.05, "images": {"charge_switched_uC_per_cm2": [0.0, 7.8, 18.1, 32.0, 52.8, 82.3, 122.8, 163.0, 192.2, 212.8, 227.0, 237.5, 245.4], "energy_meV_per_formula_unit": [0.0, 12.4, 43.2, 86.0, 137.4, 184.6, 206.7, 184.8, 138.4, 87.5, 43.9, 12.3, -0.3], "largest_force_left_eV_per_A": 0.06}}, "top": {"r²SCAN+rVV10": {"a_A": 3.188, "c_A": 4.255, "c_over_a": 1.335, "mean_u": 0.5001, "least_and_most_buckling_of_a_column_A": [0.0, 0.0], "volume_per_cation_site_A3": 18.72, "by_element": {"Al": {"coordination": 4.2, "bond_A": 1.892, "bader_charge_e": 2.53}, "Si": {"coordination": 3.9, "bond_A": 1.769, "bader_charge_e": 3.18}, "N": {"coordination": 4.1, "bond_A": 1.882, "bader_charge_e": -2.52}}, "mean_stress_in_the_plane_GPa": -13.2}, "gap_eV": {"r²SCAN+rVV10": 3.84, "HSE06": 4.57}}}}, "lowest_free_path_found": {"search": "PET-MAD relaxed 10 paths, towards 1 reversed state. The one that was kept, by its r²SCAN+rVV10 top, began as the route by the layered hexagonal structure, taken by single columns. It has 24 high summits in PET-MAD, of which r²SCAN+rVV10 refined 1.", "barrier_meV_per_formula_unit": {"r²SCAN+rVV10": 60.9, "r²SCAN": 59.0, "PBEsol": 58.3, "LDA": 60.2, "HSE06": 59.6}, "r²SCAN+rVV10": {"barrier_eV_per_cell": 2.92, "barrier_over_the_lowest_uniform_one": 0.3, "columns_at_the_top": {"under a fifth of the way": 11, "on their way": 1, "over four fifths of the way": 12}}, "top": {"r²SCAN+rVV10": {"a_A": 3.188, "c_A": 4.906, "c_over_a": 1.539, "mean_u": 0.5025, "least_and_most_buckling_of_a_column_A": [-0.67, 0.67], "volume_per_cation_site_A3": 21.58, "by_element": {"Al": {"coordination": 3.9, "bond_A": 1.908, "bader_charge_e": 2.5}, "Si": {"coordination": 3.6, "bond_A": 1.769, "bader_charge_e": 3.1}, "N": {"coordination": 3.8, "bond_A": 1.897, "bader_charge_e": -2.48}}, "mean_stress_in_the_plane_GPa": 11.2}, "gap_eV": {"r²SCAN+rVV10": 3.21, "HSE06": 3.97}}}, "changes": {"from": "AlN with Si on 6.25% of the cation sites and compensating vacancies on 2.08% of the cation sites, as a (0001) film at 0% biaxial strain", "the barrier to uniform reversal by the layered hexagonal structure, in meV per formula unit": {"r²SCAN+rVV10": -200.8, "r²SCAN": -197.3, "PBEsol": -194.1, "LDA": -202.3, "HSE06": -198.4, "methods_agree_on_the_sign": "yes"}, "the barrier on the lowest free path found, in meV per formula unit": {"r²SCAN+rVV10": -10.6, "r²SCAN": -9.0, "PBEsol": -11.8, "LDA": -12.9, "HSE06": -8.8, "methods_agree_on_the_sign": "yes"}, "the polarisation that reverses by the layered hexagonal structure, in μC/cm²": {"r²SCAN+rVV10": -14.0, "r²SCAN": -13.6, "PBEsol": -14.7, "LDA": -15.2, "methods_agree_on_the_sign": "yes"}}, "r²SCAN+rVV10_structure_at_the_top_by_the_layered_hexagonal_structure": {"cell_A": [[9.563, 0.0, 0.0], [0.0, 11.042, 0.0], [0.0, 0.0, 8.51]], "fractional_positions": {"Al": "0.9983 0.0003 0.9717; 0.1658 0.2514 0.9725; 0.9981 0.1675 0.2223; 0.1660 0.4174 0.2228; 0.0016 0.0004 0.4721; 0.1663 0.2496 0.4724; 0.9988 0.1673 0.7221; 0.1674 0.4173 0.7223; 0.9955 0.4986 0.9720; 0.1670 0.7483 0.9723; 0.9983 0.6659 0.2209; 0.1669 0.9171 0.2153; 0.9997 0.5000 0.4725; 0.1682 0.7509 0.4714; 0.0001 0.6662 0.7224; 0.1676 0.9168 0.7285; 0.3346 0.0007 0.9720; 0.5025 0.2556 0.9783; 0.3348 0.1681 0.2171; 0.5089 0.4224 0.2537; 0.5002 0.2467 0.4680; 0.3352 0.1698 0.7280; 0.3382 0.4968 0.9781; 0.5045 0.7456 0.9662; 0.3352 0.6656 0.2211; 0.5016 0.9140 0.2160; 0.3310 0.5000 0.4679; 0.4962 0.7525 0.4759; 0.3348 0.6641 0.7228; 0.5004 0.9154 0.7274; 0.6675 0.0001 0.9717; 0.8324 0.2553 0.9722; 0.6680 0.1667 0.2229; 0.8270 0.4222 0.2451; 0.6661 0.9995 0.4723; 0.8340 0.2510 0.4722; 0.6670 0.1686 0.7222; 0.8258 0.4196 0.6994; 0.6643 0.5011 0.9720; 0.8281 0.7462 0.9661; 0.8319 0.9135 0.2219; 0.8348 0.7505 0.4761; 0.6646 0.6568 0.6904; 0.8326 0.9147 0.7214", "Si": "0.3330 0.0006 0.4721; 0.5042 0.4187 0.6949; 0.6663 0.6624 0.2490", "N": "0.9996 0.9980 0.2220; 0.1677 0.2493 0.2228; 0.0013 0.1650 0.4717; 0.1669 0.4160 0.4738; 0.0005 0.9986 0.7219; 0.1678 0.2494 0.7221; 0.9994 0.1668 0.9728; 0.1674 0.4181 0.9714; 0.0000 0.5006 0.2227; 0.1676 0.7513 0.2215; 0.0023 0.6693 0.4704; 0.1764 0.9213 0.4724; 0.9999 0.5008 0.7218; 0.1683 0.7502 0.7223; 0.9990 0.6681 0.9729; 0.1683 0.9176 0.9715; 0.3347 0.9997 0.2269; 0.5012 0.2520 0.2275; 0.3327 0.1566 0.4726; 0.4903 0.4106 0.4797; 0.3348 0.0016 0.7173; 0.5002 0.2583 0.7193; 0.3357 0.1669 0.9725; 0.4993 0.4159 0.9690; 0.3354 0.4994 0.2261; 0.5077 0.7460 0.2246; 0.3322 0.6671 0.4717; 0.4895 0.9223 0.4711; 0.3426 0.4957 0.7205; 0.5006 0.7494 0.7172; 0.3345 0.6656 0.9722; 0.4989 0.9149 0.9724; 0.6660 0.9986 0.2227; 0.8320 0.2516 0.2228; 0.6668 0.1646 0.4734; 0.8397 0.4141 0.4726; 0.6653 0.9997 0.7213; 0.8330 0.2503 0.7218; 0.6656 0.1664 0.9717; 0.8315 0.4182 0.9721; 0.6654 0.5108 0.2101; 0.8242 0.7446 0.2243; 0.6645 0.6777 0.4644; 0.8349 0.9176 0.4716; 0.6554 0.4953 0.7344; 0.8306 0.7469 0.7175; 0.6661 0.6675 0.9753; 0.8331 0.9144 0.9719"}}, "run_times": ["one route's r²SCAN+rVV10 relaxations and elastic bands in our DFT code, with starts and steps from PET-MAD (95 atoms): 513 s on 8 vCPUs (AMD EPYC 9755).", "a search for paths with PET-MAD, and its r²SCAN+rVV10 saddles in our DFT code, 2 runs (95 atoms): 1,860 to 6,478 s each on 16 vCPUs (AMD EPYC 9755, Intel Xeon 6975P-C).", "r²SCAN+rVV10 single points in our DFT code, with a search for lower electronic states and Bader charges (95 atoms): 239 s on 8 vCPUs (AMD EPYC 9755).", "the phases, bands and saddle relaxed again in r²SCAN, in our DFT code, with steps from PET-MAD (95 atoms): 303 s on 8 vCPUs (AMD EPYC 9755).", "r²SCAN single points in our DFT code, with a search for lower electronic states (95 atoms): 78 s on 8 vCPUs (AMD EPYC 9755).", "the phases, bands and saddle relaxed again in PBEsol, in our DFT code, with steps from PET-MAD (95 atoms): 288 s on 8 vCPUs (AMD EPYC 9755).", "PBEsol single points in our DFT code, with a search for lower electronic states (95 atoms): 45 s on 8 vCPUs (AMD EPYC 9755).", "the phases, bands and saddle relaxed again in LDA, in our DFT code, with steps from PET-MAD (95 atoms): 188 s on 8 vCPUs (AMD EPYC 9755).", "LDA single points in our DFT code, with a search for lower electronic states (95 atoms): 30 s on 8 vCPUs (AMD EPYC 9755).", "HSE06 single points in our DFT code, with a search for lower electronic states (95 atoms): 21 s on one H100.", "r²SCAN+rVV10 single points in our DFT code, with a search for lower electronic states and Berry phases (95 atoms): 157 s on 8 vCPUs (Intel Xeon 6975P-C).", "r²SCAN single points in our DFT code, with a search for lower electronic states and Berry phases (95 atoms): 106 s on 8 vCPUs (AMD EPYC 9755).", "PBEsol single points in our DFT code, with a search for lower electronic states and Berry phases (95 atoms): 93 s on 8 vCPUs (AMD EPYC 9755).", "LDA single points in our DFT code, with a search for lower electronic states and Berry phases (95 atoms): 78 s on 8 vCPUs (AMD EPYC 9755)."]}